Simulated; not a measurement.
{"formula": "Ba2Sn", "space_group": "Pnma", "property": "Raman spectrum", "method": {"name": "harmonic modes at Γ, from force constants and Raman tensors by perturbation theory in r²SCAN, with Placzek's formula for a powder's areas at 532 nm and 300 K, off resonance", "program": "The DFT code, with our own scripts for the modes, their symmetries and their areas", "known_error": "In our tests on 40 insulators, half of 110 measured Raman lines were met within 1.4%, and nine in ten within 7%."}, "notes": ["Strongest means of largest area. Widths aren't calculated, and a narrow line may stand taller.", "The values leave out spin–orbit coupling."], "caution": "Some of these results are doubtful; see the notes after them.", "structure": {"cell": {"a": 8.816, "b": 5.672, "c": 10.656}, "sites": [["Ba", "4c", 0.0202, 0.25, 0.178], ["Ba", "4c", 0.1533, 0.25, 0.5795], ["Sn", "4c", 0.2491, 0.25, 0.8975]], "relaxed_in": "r²SCAN", "starting_structure": "a calculated one from the Materials Project"}, "values": {"lines_allowed_by_symmetry": 18, "strongest_line_cm-1": null, "strongest_line_percent_of_area": null, "strongest_line_efficiency_1e-9_per_cm_per_sr": null, "total_efficiency_1e-9_per_cm_per_sr": null, "lines": [{"frequency_cm-1": 41, "symmetry": "Ag", "area_percent_of_strongest": null, "kinetic_energy_and_motion": "Ba 73%, Sn 27%"}, {"frequency_cm-1": 46, "symmetry": "B1g", "area_percent_of_strongest": null, "kinetic_energy_and_motion": "Ba 81%, Sn 19%"}, {"frequency_cm-1": 48, "symmetry": "B3g", "area_percent_of_strongest": null, "kinetic_energy_and_motion": "Ba 67%, Sn 33%"}, {"frequency_cm-1": 50, "symmetry": "Ag", "area_percent_of_strongest": null, "kinetic_energy_and_motion": "Ba 96%"}, {"frequency_cm-1": 56, "symmetry": "B2g", "area_percent_of_strongest": null, "kinetic_energy_and_motion": "Ba 95%"}, {"frequency_cm-1": 60, "symmetry": "Ag", "area_percent_of_strongest": null, "kinetic_energy_and_motion": "Ba 78%, Sn 22%"}, {"frequency_cm-1": 62, "symmetry": "B3g", "area_percent_of_strongest": null, "kinetic_energy_and_motion": "Ba 78%, Sn 22%"}, {"frequency_cm-1": 64, "symmetry": "B1g", "area_percent_of_strongest": null, "kinetic_energy_and_motion": "Ba 50%, Sn 50%"}, {"frequency_cm-1": 66, "symmetry": "B2g", "area_percent_of_strongest": null, "kinetic_energy_and_motion": "Ba 89%"}, {"frequency_cm-1": 71, "symmetry": "B2g", "area_percent_of_strongest": null, "kinetic_energy_and_motion": "Ba 83%, Sn 17%"}, {"frequency_cm-1": 71, "symmetry": "Ag", "area_percent_of_strongest": null, "kinetic_energy_and_motion": "Sn 66%, Ba 34%"}, {"frequency_cm-1": 86, "symmetry": "B2g", "area_percent_of_strongest": null, "kinetic_energy_and_motion": "Ba 59%, Sn 41%"}, {"frequency_cm-1": 91, "symmetry": "Ag", "area_percent_of_strongest": null, "kinetic_energy_and_motion": "Ba 75%, Sn 25%"}, {"frequency_cm-1": 94, "symmetry": "B2g", "area_percent_of_strongest": null, "kinetic_energy_and_motion": "Sn 65%, Ba 35%"}, {"frequency_cm-1": 102, "symmetry": "B3g", "area_percent_of_strongest": null, "kinetic_energy_and_motion": "Ba 55%, Sn 45%"}, {"frequency_cm-1": 106, "symmetry": "B1g", "area_percent_of_strongest": null, "kinetic_energy_and_motion": "Ba 68%, Sn 32%"}, {"frequency_cm-1": 109, "symmetry": "B2g", "area_percent_of_strongest": null, "kinetic_energy_and_motion": "Sn 62%, Ba 38%"}, {"frequency_cm-1": 110, "symmetry": "Ag", "area_percent_of_strongest": null, "kinetic_energy_and_motion": "Sn 57%, Ba 43%"}], "optical_modes_by_where_symmetry_allows_them": {"Raman": "6Ag + 3B1g + 6B2g + 3B3g", "infrared": "5B1u + 2B2u + 5B3u", "neither Raman nor infrared": "3Au"}, "mean_electronic_permittivity": null}, "ground_state": {"method": "r²SCAN", "program": "dft", "energy_above_hull_meV_per_atom": 0, "magnetic_order": "none"}, "notes_on_the_results": {"notes": ["In r²SCAN the crystal has almost no gap, so any laser would be in resonance.", "In r²SCAN the least direct gap is only 0.25 eV, under our limit of 0.7 eV, below which a response of third order depends strongly on the gap, and may not be converged. So the lines' areas, the permittivity and any longitudinal frequency are unsettled, and nothing that rests on them counts as a value.", "Its lines under 50 cm⁻¹ aren't counted among the strongest, in the shares or in the efficiencies. They lie close to the laser's own line, and their areas go nearly as the inverse square of an unsure frequency. As calculated, and in percent of the strongest line above 50 cm⁻¹, those areas are 114 at 41, 40 at 46, 14 at 48 and 19 at 50 cm⁻¹.", "By the unsettled areas, the line of largest area above 50 cm⁻¹, at 91 cm⁻¹ and of symmetry Ag, has an efficiency of 51088 × 10⁻⁹ per cm and steradian, and 35% of the area of all the lines above 50 cm⁻¹. Together, they have 146147 × 10⁻⁹ per cm and steradian.", "The line at 110 cm⁻¹ is 93% as strong as the strongest, so a small error could make them change places.", "For the three strongest lines above 50 cm⁻¹ by the unsettled areas, the sites with at least 15% of the kinetic energy are: Ba2 (41%), Ba1 (34%) and Sn (25%) in the Ag line at 91 cm⁻¹; Sn (57%) and Ba2 (42%) in the Ag line at 110 cm⁻¹; Sn (66%) and Ba1 (22%) in the Ag line at 71 cm⁻¹. An element's sites are numbered in the structure's order.", "With a least direct gap of only 0.25 eV in r²SCAN, the Raman strengths are rough, and in our test a gap of 1.2 eV gave ZnO the wrong strongest line. They grow fast as a gap narrows, so any error in the gap shows in them, and a laser of 2.33 eV that is near the real gap, or above it, gives other strengths, by resonance.", "A separate calculation of its harmonic spectrum, by frozen waves, found no imaginary mode at its own wavevectors.", "The remaining notes are on the crystal's structure and ground state.", "In r²SCAN, a gap as narrow as this crystal's is often half the real one, or less."]}, "run_times": {"this_property": ["r²SCAN DFPT Γ-point phonons with their ground state, 2 runs (12 atoms): 58 s (90 k-points) and 3.2 min (280 k-points) on 16 vCPUs (AMD EPYC).", "r²SCAN DFPT Raman tensors and χ⁽²⁾ with their ground state (12 atoms, 36 k-points, 260-point k-mesh for the density and further k-points of its own for the field's response): 14 min on 16 vCPUs (AMD EPYC).", "Together these used 4.9 vCPU-hours."]}}